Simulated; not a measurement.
{"material": "amorphous SiO₂/largely crystalline HfO₂ with an oxide layer of 50% Gd and 50% Yb", "family": "dipole layers between amorphous silica and largely crystalline hafnia", "design": {"dopant": "Gd", "codopant": "Yb", "share": 50}, "added_cations_1e14_per_cm2": {"Gd": 3.63, "Yb": 3.63}, "method": "Learned potentials made this structure. NEP89 quenched the two films, and PET-MAD relaxed them, and then, with every mass set to 25 u, melted the middle of the stack at 5000 K, held it at 3200 K for 4.5 ps, cooled it to 1400 K in 9 ps and then to 100 K, and relaxed it. r²SCAN in VASP at 420 eV (PAW, Γ point, dipole correction) then relaxed it for up to 12 steps, towards 0.12 eV/Å. Atoms tagged 0 stayed where the potentials put them, and those tagged 2 moved as one body. A threshold shift is the vacuum step of a blank, which is the same stack with a layer of HfO₂, less this stack's. The learned potential is poor for open 4f shells, so it melted Y in place of Gd, and only the DFT relaxation tells the two apart. There Gd is trivalent, with its 4f electrons held in the core, so their levels are left out of the gap. The learned potential is poor for open 4f shells, so it melted Lu in place of Yb, and only the DFT relaxation tells the two apart. There Yb is trivalent, with its 4f electrons held in the core, so their levels are left out of the gap. Our DFT code has no PAW file of Eu, Gd or Yb with 4f in the core, so VASP calculated these cells. The undoped ones are our DFT code's.", "check_against_measurements": "This method missed its check: for six elements, differences between mean shifts were 0.32 V off, where 0.25 was allowed and predicting no change gives 0.44. That supports a large change's direction, and not its size. The other quantities are unchecked. Measured with Gd alone, in other stacks: about −0.35 V from a cap of unknown dose, though +0.11 V without the gate's silicon overlayer (Caraveo-Frescas et al., Applied Physics Letters, 2012). No measured shift was compared for Yb.", "limits": "There is no silicon channel, gate metal or fixed charge, and the layer was put at the interface by hand. The potentials have no explicit long-range electrostatics. PET-MAD's energies favour large dipoles more than r²SCAN's do, so it probably exaggerates differences between layers. The slab's free faces can set its gap. The melt's height is fixed by an assumed volume for each oxide, which the added thickness mostly repeats.", "note": "This is one small glass. Its step scatters from glass to glass by 0.6 to 1.2 V, depending on the layer, so only the mean of many is a prediction. A state's shares are of its weight inside VASP's PAW spheres, and another division would give other shares.", "zero_of_the_shifts": "The blank only adds HfO₂ to HfO₂, which should shift nothing, yet its vacuum step lies 0.26 ± 0.05 V from that of the stack with no layer, for an unknown cause. So the zero of these shifts is unsure by about that much, and those from the blank were mostly more negative than the measured ones.", "threshold_shift_of_all_cells_V": {"mean": -0.424, "standard_error": 0.083, "cells": 128, "mean_from_the_stack_with_no_layer": -0.159}, "r2SCAN": {"vacuum_step_hafnia_less_silica_eV": -2.167, "slab_gap_eV": 3.927, "highest_filled_state_shares": {"O": 0.97, "Si": 0.0, "Hf": 0.0, "Gd": 0.01, "Yb": 0.01}, "lowest_empty_state_shares": {"O": 0.14, "Si": 0.0, "Hf": 0.86, "Gd": 0.0, "Yb": 0.0}, "threshold_shift_V": 0.309, "largest_force_left_eV_per_angstrom": 0.688, "dopants": {"Gd": {"effective_coordination_number": 5.19, "oxygen_bond_angstrom": 2.281, "share_of_its_oxygens_on_Si": 0.57, "share_of_its_oxygens_on_Hf": 0.48}, "Yb": {"effective_coordination_number": 5.08, "oxygen_bond_angstrom": 2.209, "share_of_its_oxygens_on_Si": 0.35, "share_of_its_oxygens_on_Hf": 0.65}}, "Si_O_Si_bridges": 42, "oxygens_on_one_Si": 12, "O_O_bonds": 0}, "structure_from_the_learned_potentials": {"cell_angstrom": [10.5, 10.5, 29.0], "elements": "O O Si O Si O O O O O Si Si O O O O O O O Si O O Si O O O O O Si O O O O Si O Si O Si O O Si O O O Si O O O Si O Si Si Si Si Si O O O O O O O O O Si Si Si Si O Si O Si Hf O O O Hf Hf O O O O O O Hf Hf O O O O O O O O O O O O O O O Hf Hf O O Hf Hf O O Hf Hf O O O Hf O O Hf Hf Hf O Hf O O O O O Hf O O Hf Hf O Hf O O O O Hf Hf O O Hf Hf Gd Gd O O O O Gd Gd Yb Yb O O O O O O Yb O Yb O", "tags": "00010011011110000011101100110101000001010110010010111111110011111000000011221221212122212111122122222211211112222122112211212112221121111212111211111111111111111111", "positions_angstrom": [[3.497, 2.172, 6.159], [4.709, 10.22, 8.486], [0.591, 2.062, 8.521], [7.394, 2.56, 9.083], [2.102, 1.363, 6.169], [1.678, 7.81, 5.061], [0.88, 2.291, 10.09], [2.755, 3.822, 11.436], [9.574, 1.588, 8.177], [8.539, 0.586, 10.455], [6.775, 3.948, 9.654], [6.021, 6.252, 13.076], [7.8, 4.439, 10.762], [1.025, 2.388, 5.503], [9.637, 4.157, 6.252], [4.038, 8.484, 5.713], [7.383, 0.137, 8.128], [5.687, 0.768, 6.319], [5.174, 8.114, 10.395], [4.144, 4.651, 11.214], [9.858, 6.437, 10.472], [10.448, 8.305, 8.794], [4.736, 1.005, 9.52], [6.929, 6.776, 11.8], [1.365, 6.654, 7.441], [8.922, 6.267, 7.872], [7.849, 7.951, 9.636], [2.418, 7.992, 9.707], [2.509, 8.99, 5.819], [7.54, 8.867, 16.113], [2.26, 10.498, 5.294], [3.398, 0.902, 10.434], [4.19, 7.248, 8.089], [8.236, 1.189, 8.996], [9.948, 6.637, 5.526], [6.011, 10.142, 7.46], [7.526, 5.428, 5.832], [3.917, 7.352, 9.655], [5.747, 3.474, 6.234], [2.485, 9.633, 12.403], [4.978, 2.168, 6.773], [6.984, 9.376, 11.794], [7.153, 5.403, 13.86], [4.911, 2.234, 8.416], [9.001, 5.64, 6.38], [5.311, 3.814, 10.461], [5.216, 6.1, 6.194], [1.629, 1.094, 7.717], [8.054, 5.007, 15.199], [0.963, 3.523, 7.881], [4.659, 1.368, 14.427], [9.282, 7.191, 9.19], [2.935, 0.626, 11.969], [1.332, 2.961, 11.515], [6.762, 8.06, 10.816], [3.759, 5.896, 10.278], [4.768, 5.344, 12.588], [7.834, 6.114, 16.392], [6.573, 4.87, 8.286], [2.074, 9.091, 7.372], [7.74, 1.075, 12.899], [5.956, 0.938, 10.616], [9.493, 4.796, 14.498], [0.087, 3.642, 12.257], [7.278, 0.488, 11.477], [6.244, 4.941, 6.679], [4.938, 7.596, 6.721], [1.471, 7.997, 8.367], [6.199, 8.6, 6.994], [1.042, 6.544, 5.842], [1.518, 5.007, 5.559], [0.704, 3.779, 6.278], [9.927, 9.121, 19.715], [3.479, 3.582, 17.81], [6.335, 6.424, 22.124], [9.835, 3.901, 21.934], [6.763, 3.269, 19.909], [8.084, 5.308, 22.416], [8.08, 9.188, 23.87], [5.975, 9.508, 17.983], [6.334, 3.899, 21.932], [7.948, 9.772, 20.022], [2.834, 6.423, 22.125], [8.736, 0.664, 15.488], [4.584, 5.309, 22.416], [1.083, 0.061, 22.402], [8.087, 6.749, 23.936], [5.075, 5.879, 16.219], [9.833, 1.18, 22.116], [9.386, 8.386, 13.409], [4.113, 5.18, 20.197], [0.48, 2.223, 16.06], [2.251, 6.219, 17.635], [4.582, 9.188, 23.874], [4.584, 6.748, 23.939], [1.021, 10.488, 20.344], [6.331, 9.152, 21.92], [4.582, 3.935, 23.885], [9.834, 6.426, 22.114], [4.582, 1.493, 23.931], [9.834, 9.154, 21.918], [6.335, 7.898, 23.506], [3.17, 6.396, 15.848], [4.042, 7.944, 19.57], [2.834, 9.149, 21.92], [6.162, 7.604, 16.732], [10.098, 3.546, 19.83], [4.94, 2.447, 19.981], [8.16, 4.94, 20.32], [1.083, 5.309, 22.415], [9.834, 7.896, 23.501], [1.085, 3.935, 23.887], [1.083, 1.492, 23.933], [7.644, 3.513, 15.667], [2.834, 7.898, 23.507], [2.833, 1.175, 22.114], [2.531, 7.548, 14.328], [0.914, 0.432, 16.76], [9.834, 2.642, 23.514], [6.333, 2.641, 23.512], [3.402, 0.842, 15.401], [4.533, 0.069, 16.933], [8.082, 3.934, 23.888], [1.29, 2.725, 19.196], [2.832, 3.899, 21.931], [9.955, 10.258, 17.993], [4.356, 8.547, 16.224], [4.582, 0.059, 22.4], [1.079, 6.747, 23.936], [6.333, 1.176, 22.118], [3.263, 3.366, 19.775], [2.588, 6.484, 19.553], [8.083, 1.492, 23.934], [2.762, 9.611, 19.799], [9.307, 7.416, 19.01], [1.378, 8.098, 19.679], [9.868, 4.568, 18.138], [1.082, 9.187, 23.873], [8.268, 5.843, 18.466], [8.083, 0.062, 22.401], [0.93, 9.786, 15.281], [6.599, 7.151, 18.665], [6.049, 8.794, 19.84], [2.834, 2.641, 23.51], [9.11, 5.348, 12.099], [4.096, 9.054, 13.993], [4.642, 10.282, 20.309], [5.885, 1.496, 17.264], [4.272, 0.855, 12.906], [5.653, 0.093, 14.873], [9.29, 2.452, 14.465], [1.392, 3.992, 17.028], [0.88, 8.672, 13.575], [7.822, 0.201, 17.318], [6.691, 4.314, 18.288], [2.389, 4.763, 15.344], [5.058, 2.855, 14.656], [1.754, 1.634, 12.398], [5.663, 7.576, 13.926], [2.701, 0.014, 17.924], [5.432, 3.621, 16.62], [1.186, 5.155, 20.301], [7.902, 9.634, 14.158], [8.482, 2.312, 19.633]]}, "structure_after_r2SCAN": {"cell_angstrom": [10.5, 10.5, 29.0], "elements": "O O Si O Si O O O O O Si Si O O O O O O O Si O O Si O O O O O Si O O O O Si O Si O Si O O Si O O O Si O O O Si O Si Si Si Si Si O O O O O O O O O Si Si Si Si O Si O Si Hf O O O Hf Hf O O O O O O Hf Hf O O O O O O O O O O O O O O O Hf Hf O O Hf Hf O O Hf Hf O O O Hf O O Hf Hf Hf O Hf O O O O O Hf O O Hf Hf O Hf O O O O Hf Hf O O Hf Hf Gd Gd O O O O Gd Gd Yb Yb O O O O O O Yb O Yb O", "tags": "00010011011110000011101100110101000001010110010010111111110011111000000011221221212122212111122122222211211112222122112211212112221121111212111211111111111111111111", "positions_angstrom": [[3.497, 2.172, 6.159], [4.709, 10.22, 8.486], [0.591, 2.062, 8.521], [7.379, 2.534, 9.08], [2.102, 1.363, 6.169], [1.678, 7.81, 5.061], [0.86, 2.199, 10.096], [2.827, 3.689, 11.3], [9.574, 1.588, 8.177], [8.495, 0.526, 10.456], [6.845, 3.951, 9.633], [6.028, 6.002, 12.982], [7.947, 4.449, 10.652], [1.025, 2.388, 5.503], [9.637, 4.157, 6.252], [4.038, 8.484, 5.713], [7.383, 0.137, 8.128], [5.687, 0.768, 6.319], [5.098, 8.071, 10.408], [4.162, 4.562, 11.148], [9.91, 6.537, 10.508], [10.448, 8.305, 8.794], [4.71, 0.998, 9.499], [6.795, 6.598, 11.674], [1.365, 6.654, 7.441], [8.922, 6.267, 7.872], [7.797, 7.864, 9.576], [2.39, 7.918, 9.713], [2.509, 8.99, 5.819], [7.308, 8.276, 15.941], [2.26, 10.498, 5.294], [3.327, 0.881, 10.322], [4.19, 7.248, 8.089], [8.236, 1.189, 8.996], [9.948, 6.637, 5.526], [6.011, 10.142, 7.46], [7.526, 5.428, 5.832], [3.88, 7.287, 9.636], [5.747, 3.474, 6.234], [2.193, 9.468, 12.09], [4.978, 2.168, 6.773], [6.951, 9.198, 11.724], [7.158, 4.976, 13.564], [4.911, 2.234, 8.416], [9.001, 5.64, 6.38], [5.419, 3.801, 10.48], [5.216, 6.1, 6.194], [1.629, 1.094, 7.717], [7.761, 4.455, 15.028], [0.963, 3.523, 7.881], [4.602, 0.806, 14.164], [9.286, 7.185, 9.182], [2.816, 0.432, 11.801], [1.392, 2.901, 11.485], [6.699, 7.911, 10.739], [3.781, 5.818, 10.226], [4.668, 5.244, 12.576], [7.322, 5.578, 16.105], [6.573, 4.87, 8.286], [2.074, 9.091, 7.372], [7.644, 0.74, 12.908], [5.915, 0.872, 10.614], [9.336, 4.228, 14.7], [0.222, 3.734, 12.161], [7.207, 0.312, 11.427], [6.244, 4.941, 6.679], [4.938, 7.596, 6.721], [1.471, 7.997, 8.367], [6.199, 8.6, 6.994], [1.042, 6.544, 5.842], [1.518, 5.007, 5.559], [0.704, 3.779, 6.278], [9.389, 8.152, 19.242], [2.734, 3.017, 17.327], [5.721, 5.427, 21.544], [9.221, 2.904, 21.354], [5.906, 2.238, 19.175], [7.471, 4.311, 21.836], [7.467, 8.191, 23.29], [5.516, 8.897, 17.536], [5.721, 2.902, 21.352], [7.389, 8.971, 19.533], [2.221, 5.426, 21.546], [8.613, 0.081, 15.55], [3.97, 4.312, 21.836], [0.469, -0.936, 21.822], [7.474, 5.752, 23.356], [4.57, 5.396, 15.755], [9.22, 0.183, 21.536], [9.12, 7.675, 13.148], [3.504, 4.293, 19.695], [0.205, 1.604, 15.608], [1.659, 5.691, 17.045], [3.968, 8.192, 23.294], [3.971, 5.751, 23.359], [0.44, 9.55, 19.813], [5.718, 8.155, 21.34], [3.969, 2.938, 23.305], [9.221, 5.429, 21.534], [3.969, 0.496, 23.351], [9.221, 8.158, 21.338], [5.722, 6.901, 22.926], [2.701, 5.984, 15.354], [3.485, 7.094, 19.0], [2.221, 8.152, 21.34], [5.759, 7.123, 16.241], [9.339, 2.605, 19.201], [4.06, 1.587, 19.517], [7.53, 3.847, 19.786], [0.47, 4.312, 21.835], [9.221, 6.899, 22.921], [0.471, 2.938, 23.307], [0.47, 0.495, 23.353], [7.17, 3.009, 15.381], [2.221, 6.901, 22.927], [2.22, 0.178, 21.534], [2.236, 7.126, 13.744], [0.208, -0.242, 16.327], [9.221, 1.645, 22.934], [5.72, 1.644, 22.932], [3.267, 0.256, 15.016], [4.022, -0.425, 16.725], [7.469, 2.938, 23.308], [0.522, 1.75, 18.65], [2.219, 2.902, 21.351], [9.442, 9.34, 17.633], [3.887, 8.053, 15.808], [3.969, -0.938, 21.82], [0.466, 5.75, 23.356], [5.72, 0.179, 21.538], [2.4, 2.536, 19.231], [2.09, 5.615, 18.975], [7.47, 0.496, 23.354], [2.149, 8.714, 19.224], [8.653, 6.431, 18.802], [0.802, 7.163, 19.185], [9.138, 3.761, 17.622], [0.469, 8.19, 23.293], [7.537, 5.008, 18.112], [7.47, -0.935, 21.821], [0.54, 9.233, 14.772], [6.006, 6.449, 18.16], [5.451, 7.984, 19.312], [2.22, 1.644, 22.93], [9.183, 5.331, 12.119], [3.882, 8.604, 13.623], [4.008, 9.413, 19.737], [5.315, 1.048, 17.292], [4.252, 0.258, 12.65], [5.589, -0.403, 14.721], [8.851, 1.904, 14.364], [0.707, 3.596, 16.321], [0.62, 8.233, 12.982], [7.409, -0.42, 17.312], [5.866, 3.678, 17.895], [2.054, 4.317, 14.778], [4.824, 2.338, 14.284], [1.834, 1.582, 12.377], [5.817, 7.296, 13.962], [2.098, -0.709, 17.437], [4.684, 3.201, 16.212], [0.704, 4.168, 19.66], [7.765, 9.056, 14.078], [7.742, 1.342, 18.751]]}, "run_times": ["melt and quench of 2 cells with the learned potential PET-MAD, 64 runs (164 atoms): 2,868 to 4,470 s each on 4 vCPUs (AMD EPYC, Intel Xeon).", "r²SCAN relaxation in VASP, 128 runs (164 atoms): 917 to 5,126 s each on 16 vCPUs (AMD EPYC, Intel Xeon).", "HSE06 single point in VASP, 4 runs (164 atoms): 1,371 to 2,022 s each on 16 vCPUs (AMD EPYC, Intel Xeon)."]}